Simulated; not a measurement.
{"formula": "MgGa2SnN4", "space_group": "I-42m", "property": "surface energy and band edges", "of": {"face": "(0 0 1)", "termination": "half a plane of Ga, with 2 N at 1.09 Å beneath it as cut"}, "method": {"name": "r²SCAN on a slab, with HSE06 for the band edges that are marked so", "program": "dft", "known_error": "In our tests on ten faces, ionisation energies were on average 0.4 eV off in HSE06 and 0.8 in r²SCAN, and up to 1.1 and 1.7 too low (MgO), and seven faces' affinities 0.3 and 0.4 eV off on average, and up to 0.9 and 1.2; the surface energy is untested."}, "notes": ["The band edges are the crystal's own, and leave out the face's states in the gap.", "The cut leaves half of one plane on each side, and a face that ends in a whole plane can have very different values.", "The cut breaks 18.6 Ga–N (1.97 Å) bonds per nm², for the two new faces together.", "The slab is bare and stoichiometric. A learned potential (PET-OMat) chose its cut and starting positions, from which r²SCAN relaxed it, with its middle held. A reconstruction may have been missed.", "The values leave out spin–orbit coupling.", "The remaining notes are on the crystal's structure and ground state.", "The gap in r²SCAN is typically 20 to 30% too narrow, by our tests."], "structure": {"cell": {"a": 4.642, "c": 9.333}, "sites": [["Mg", "2a", 0, 0, 0], ["Ga", "4d", 0, 0.5, 0.25], ["Sn", "2b", 0, 0, 0.5], ["N", "8i", 0.2499, 0.2499, 0.1336]], "relaxed_in": "r²SCAN", "starting_structure": "a calculated one from the Alexandria database", "slab": {"atoms": 40, "thickness_A": 23.3, "surface_cell": {"a": 4.64, "b": 4.64, "gamma": 90.0}}}, "values": {"surface_energy_J_per_m2": 2.84, "ionisation_energy_eV": 5.16, "electron_affinity_eV": 3.51, "ionisation_energy_hse06_eV": 5.43, "electron_affinity_hse06_eV": 3.03, "gap_at_face_eV": 1.5, "empty_surface_states_below_conduction_bottom_eV": 0.15, "tensile_surface_stress_averaged_over_directions_N_per_m": -2.2, "outer_atoms_move_out_from_slab_middle_A": {"Ga": -0.53}}, "ground_state": {"method": "r²SCAN", "program": "dft", "energy_above_hull_meV_per_atom": 44, "magnetic_order": "none"}, "run_times": {"this_property": ["The learned potential PET-OMat, first guess at the structure, which DFT may not use (8 atoms): 10 s on 4 vCPUs (AMD EPYC).", "The learned potential PET-OMat, screening and relaxations of candidate slabs, 4 runs (at most 128 atoms): from 30 s (1 face) to 6.9 min (13 faces) on 16 vCPUs (AMD EPYC), summing to 9.4 min.", "r²SCAN single point, 10 runs (cell with vacuum): from 11 s (48 atoms, 8 k-points) to 3.0 min (96 atoms, 49 k-points) on 16 vCPUs (AMD EPYC), summing to 8.9 min.", "r²SCAN single point, 8 runs: from 7 s (8 atoms, 150 k-points) to 1.9 min (8 atoms, 1,920 k-points) on 4 vCPUs (AMD EPYC), summing to 3.9 min.", "r²SCAN single point, 2 runs: 5 s (8 atoms, 128 k-points) and 40 s (32 atoms, 16 k-points, cell with vacuum) on 4 vCPUs (Intel Xeon).", "r²SCAN single point (16 atoms, 1,225 k-points): 54 s on 16 vCPUs (AMD EPYC).", "r²SCAN relaxation in a fixed cell (32 atoms, 9 k-points, cell with vacuum, 5 steps): 23 s on 4 vCPUs (AMD EPYC 9R45).", "r²SCAN relaxation in a fixed cell, 5 runs (cell with vacuum): from 11 s (24 atoms, 16 k-points, 4 steps) to 89 s (80 atoms, 15 k-points, 6 steps) on 16 vCPUs (AMD EPYC), summing to 2.7 min.", "r²SCAN single point with band energies, 3 runs (cell with vacuum): from 31 s (40 atoms, 25 k-points, bands at 28 k-points) to 1.7 min (80 atoms, 21 k-points, bands at 18 k-points) on 16 vCPUs (AMD EPYC), summing to 2.8 min.", "r²SCAN single point with band energies, 2 runs (8 atoms, bands at 1 k-point): 6 s (75 k-points) and 7 s (5×5×5 k-mesh) on 4 vCPUs (AMD EPYC).", "HSE06 single point, 4 runs: from 8 s (8 atoms, 5×5×5 k-mesh) to 2.1 min (48 atoms, 8 k-points, cell with vacuum) on 16 vCPUs (AMD EPYC), summing to 3.4 min.", "Together these used 7.8 vCPU-hours.", "These runs were for 5 cuts of its faces together."]}}